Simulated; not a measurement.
{"formula": "HgNiPuO6", "space_group": "C2/c", "property": "band gap", "method": {"name": "HSE06, without phonons or spin–orbit coupling", "program": "dft", "known_error": "We have no test on such magnets, and in our tests on four magnetic dioxides of actinides HSE06 missed the measured gap by 0.3 eV on average."}, "notes": ["Whether the gap is direct is judged in the zone of the magnetic cell, which is twice as large as the crystal's primitive cell and folds its bands.", "Spin–orbit coupling, which is left out, splits a partly filled f shell, and may change this gap markedly.", "The remaining notes are on the crystal's structure and ground state.", "A partly filled 5f shell has several states in r²SCAN, and a calculation can end in one that is up to 0.1 eV per atom above the lowest, with another gap and another ranking of the magnetic orders. An order of the 5f electrons can distort a crystal far more here than it really does: in our tests it strained a cubic one by 3.5%.", "r²SCAN puts the filled 5f levels of plutonium too high and the empty ones too low, so the real gap may be much wider than r²SCAN's, as it was by 1.5 to 2 eV in our tests of three dioxides.", "r²SCAN+U can choose the wrong magnetic order, or give one to a crystal that really has none."], "caution": "The crystal's structure or ground state is in some doubt; see the notes after the results.", "structure": {"cell": {"a": 5.564, "b": 8.679, "c": 10.279, "beta": 91.03}, "sites": [["Hg", "4a", 0, 0, 0], ["Ni", "4e", 0, 0.2699, 0.25], ["Pu", "4e", 0, 0.6063, 0.25], ["O", "8f", 0.1114, 0.435, 0.1457], ["O", "8f", 0.1507, 0.1251, 0.1451], ["O", "8f", 0.153, 0.246, 0.6464]], "relaxed_in": "r²SCAN+U (U = 2.4 eV on Ni)", "starting_structure": "a calculated one from the Alexandria database"}, "values": {"band_gap_eV": 2.3, "gap_type": "direct", "least_direct_gap_eV": 2.3, "band_gap_with_spin_orbit_eV": null, "sizes_of_the_largest_moments_within_atomic_spheres_μB": {"Pu": 1.19, "Ni": 0.92, "O": 0.18}}, "ground_state": {"method": "r²SCAN+U", "program": "dft", "energy_above_hull_meV_per_atom": 91, "band_gap_eV": 1.0, "band_gap_with_spin_orbit_eV": 0.84, "magnetic_order": "antiferromagnetic", "kind_of_order_is_decided_in_this_method": false}, "notes_on_the_results": {"notes": ["HSE06 with spin–orbit coupling isn't set up here for magnets. The change that the coupling makes in r²SCAN+U would leave a gap of 2.14 eV, but what it does to this partly filled shell there needn't hold in HSE06.", "The remaining notes are on the crystal's structure and ground state.", "The crystal's relaxation began in space group P-31c with 18 atoms in the primitive cell, and didn't keep that symmetry.", "The ground state's moments on plutonium are the spins alone, without the orbital moments that spin–orbit coupling brings. The real moments on plutonium, and their order, may be quite different, or they may vanish.", "Against the structure on which the magnetic orders were first compared, the lowest one's relaxation strains the crystal by up to 5.5% and shifts atoms by up to 0.61 Å.", "The ground state's band edges weren't searched for again with spin–orbit coupling, so its gap with that may be too wide."]}, "run_times": {"this_property": ["HSE06 single point with band energies, 2 runs (36 atoms, 16 k-points, bands at 5 k-points, spin-polarised): 17 to 18 min each on 32 vCPUs (Intel Xeon).", "PBEsol+U single point, 2 runs (36 atoms, 6 k-points, spin-polarised): 72 to 74 s each on 4 vCPUs (Intel Xeon).", "PBEsol+U search for the lowest filling of the orbitals (36 atoms, 6 k-points, spin-polarised, light settings): 1.9 min on 4 vCPUs (Intel Xeon).", "Together these used 18 vCPU-hours."]}}